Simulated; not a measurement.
{"property": "XPS core-level shifts at a defect", "host": "zinc-blende GaAs", "formula": "GaAs", "space_group": "F-43m", "defect": "Ga on a site of As next to a vacancy of As", "symbol": "Ga_As–v_As(-1)", "charge": -1, "series": ["Core-level shifts of the host's atoms around native defects in zinc-blende GaAs"], "method": "Every value is calculated by DFT, and not measured, in the plane-wave PAW program VASP 6.6.1. The cell has 216 sites, on a lattice from r²SCAN in our DFT code, with one mean-value k-point, a cutoff of 410 eV, a finer grid for the density than usual and the PAW files As_GW and Ga_GW. The Ga that gets a hole has Ga_d_GW instead, whose d shell is in the valence, both with the hole and without, but not in the relaxation or the table of atoms. The start is the lowest state of this charge in an earlier search of many sites, shapes and spins, in r²SCAN and HSE06. Its relaxation is in the meta-GGA r²SCAN, as a closed shell. That state's bonds, charges and core levels are used to choose at most three atoms, within 5.5 Å of the defect. On that structure, r²SCAN, the screened hybrid HSE06 and the GGA PBEsol give each one's binding energy as the difference of two total energies (ΔSCF), without and with a whole core hole. Its electron leaves the cell, the valence electrons relax, and the atoms and the other core electrons are held. The hole has no spin, and there is no spin–orbit coupling. Such an energy holds a constant of the PAW file, so only its shift is given, from a reference in the same supercell. Our own code aligns each cell with the perfect one by its far atoms' core levels, and takes out the potential of a charged defect's images, as Kumagai and Oba's point charges (Phys. Rev. B 89, 195205) in the crystal's calculated static permittivity. Bader charges are from critic2, with the smooth valence density summed in the whole density's basins, so they can differ from all-electron ones. The warm-ups start from neutral atoms' density, which in a charged cell draws a harmless warning from VASP's mixer (BRMIX).", "definitions": "A positive shift is to a higher binding energy. It's that between two peaks of one sample, with one Fermi level, in the limit of few defects. A defect that moves the Fermi level also moves all the peaks together, which isn't counted. A charged defect's own potential is counted, with no screening by free carriers or by a nearby defect of the other sign. The initial-state part is from the Kohn–Sham core level in the ground state, and the screening part is the rest, which is negative where the electrons screen the hole better than at the reference. The final state is the one that an SCF with a closed shell reached, and there are no satellites, widths or intensities. Few atoms lie beside a dilute defect, so a shift doesn't show that its peak could be seen. A small v is a vacancy.", "lab_check": "This method missed its lab check, whose mark was a mean miss of 25%. On 36 shifts of a host's atom with one or two known bonds changed, r²SCAN's mean miss was 0.63 eV, or 56% of the measured shifts' mean size (59% in HSE06 and 52% in PBEsol). Of the 34 that were measured at 0.3 eV or more, it gave 33 the right sign and 1 almost no shift, but it gave the smaller shift of Si–H in silicon the wrong sign. All are lines of O, C, Si, Ge or As, so no metal's line was checked, and none was measured at a lone defect in a bulk crystal. They are of the same bond at a surface, at an interface or in a film, where its strain, screening and charge differ. Our shift was too large in 13 of the 14 where our defect was charged (mostly O–H), and too small in 15 of the 22 where it was neutral. On 6 shifts between two forms of a guest, mostly in heavily doped or implanted samples, r²SCAN's mean miss was 2.55 eV (89%), with every sign right. Most of that miss is from two shifts in SiO₂ between forms of opposite charge, which it made about 2.5 times too large.", "known_error": "In our tests in r²SCAN, a cell about twice as large moved 35 shifts at 16 charged defects by a mean 0.02 eV (1.5% of their mean size) and at most 0.08, and 12 shifts at 6 neutral ones by a mean 0.04 eV (6%) and at most 0.15, at a deep defect in silicon. A cutoff of 600 eV with harder PAW files for the light elements moved 20 shifts by a mean 0.01 eV (0.7%). Like atoms' core levels in the perfect cells differ by up to 0.04 eV, and mostly by under 0.01, so a shift of under 0.1 eV means little. Searching 61 defects again, with three times the random moves, found a lower state at 7 of their 183 stable charges (4%).", "notes": ["With one k-point, atoms that should be alike beside a deep defect in silicon can differ in their places and shifts, and the most shifted of them is the one given. This host's narrow gap probably gives it the same error.", "This PAW file for As freezes the shallow 3d shell that holds the hole, which can put its shifts off, above all beside O or F. "], "lines": [{"line": "Ga 2p", "atom": "Ga1", "which": "part of the defect itself, on no site of Ga's own or sharing one", "neighbours_in_r²SCAN": "4 Ga at 2.34 to 2.42 Å", "Bader_charge_in_r²SCAN_e": -0.05, "against": "the line of Ga in the perfect crystal", "shift_eV": {"r²SCAN": -1.8, "HSE06": -1.85, "PBEsol": -1.58}, "agreement_between_methods": "The three methods agree on the sign. They span 0.27 eV, or 15% of their mean size.", "parts_in_r²SCAN_eV": {"initial_state": -1.41, "screening": -0.39}, "alignment_and_images_included_in_r²SCAN_eV": -0.21, "reference_sites_in_r²SCAN": [{"neighbours": "4 As at 2.45 Å", "Bader_charge_e": 0.67}]}, {"line": "As 3d", "atom": "As17", "which": "of the As at and around the defect, the one with the largest initial-state shift, which is on or near a site of its own, 4.0 Å from the nearest part of the defect", "neighbours_in_r²SCAN": "4 Ga at 2.43 to 2.47 Å", "Bader_charge_in_r²SCAN_e": -0.67, "against": "the line of As in the perfect crystal", "shift_eV": {"r²SCAN": -0.37, "HSE06": -0.38, "PBEsol": -0.34}, "agreement_between_methods": "The three methods agree on the sign. They span 0.04 eV, or 11% of their mean size.", "parts_in_r²SCAN_eV": {"initial_state": -0.36, "screening": -0.01}, "alignment_and_images_included_in_r²SCAN_eV": -0.21, "reference_sites_in_r²SCAN": [{"neighbours": "4 Ga at 2.45 Å", "Bader_charge_e": -0.67}]}, {"line": "Ga 2p", "atom": "Ga8", "which": "of the Ga at and around the defect, the one with the largest positive initial-state shift, which is on or near a site of its own, 2.9 Å from the nearest part of the defect", "neighbours_in_r²SCAN": "3 As at 2.39 to 2.40 Å", "Bader_charge_in_r²SCAN_e": 0.61, "against": "the line of Ga in the perfect crystal", "note": "With the hole the lowest empty level lies only 0.17 eV in r²SCAN and 0.12 eV in PBEsol above the highest filled one, at this k-point. So some charge may have fallen towards that hole, or another final state may lie close by, and this shift is less sure.", "shift_eV": {"r²SCAN": 0.32, "HSE06": 0.41, "PBEsol": 0.26}, "agreement_between_methods": "The three methods agree on the sign. They span 0.15 eV, or 45% of their mean size.", "parts_in_r²SCAN_eV": {"initial_state": 0.42, "screening": -0.1}, "alignment_and_images_included_in_r²SCAN_eV": -0.21, "reference_sites_in_r²SCAN": [{"neighbours": "4 As at 2.45 Å", "Bader_charge_e": 0.67}]}], "structure_in_r²SCAN": {"shape": "One Ga lies on a 4-fold site of As, with 4 Ga at 2.34 to 2.42 Å. A 4-fold site of As is empty, 3.99 Å from the Ga.", "largest_force_eV_per_Å": 0.02, "triplet_above_the_closed_shell_at_this_structure_and_k_point_eV": 1.14, "primitive_cell_Å": ["2.8340 -2.8341 0.0000", "-2.8340 0.0000 -2.8340", "2.8340 2.8341 0.0000"], "supercell_matrix": [[3, 6, 3], [3, 0, 3], [3, 0, -3]], "nearest_image_Å": 17}, "run_times": ["r²SCAN relaxation in VASP, with core levels and a triplet's single point (215 atoms): 1,480 s on 16 vCPUs (Intel Xeon).", "r²SCAN relaxation of the perfect cell in VASP, with core levels (216 atoms): 655 s on 16 vCPUs (AMD EPYC).", "r²SCAN single point in VASP, and its Bader charges in critic2, 2 runs (215 to 216 atoms): 973 to 976 s each on 16 vCPUs (AMD EPYC, Intel Xeon).", "r²SCAN single points without a core hole and with each, in VASP, from a semilocal warm-up, 5 runs (215 to 216 atoms): 730 to 1,392 s each on 16 vCPUs (AMD EPYC, Intel Xeon).", "HSE06 single point without a core hole, in VASP, from a semilocal warm-up, 5 runs (215 to 216 atoms): 1,531 to 2,547 s each on 16 vCPUs (AMD EPYC, Intel Xeon).", "HSE06 single point with a core hole, in VASP, from a semilocal warm-up, 5 runs (215 to 216 atoms): 1,613 to 2,886 s each on 16 vCPUs (AMD EPYC, Intel Xeon).", "PBEsol single points without a core hole and with each, in VASP, from a semilocal warm-up, 5 runs (215 to 216 atoms): 507 to 799 s each on 16 vCPUs (AMD EPYC, Intel Xeon).", "PBEsol single point without a core hole, in VASP, from a semilocal warm-up (216 atoms): 140 s on 16 vCPUs (Intel Xeon)."]}